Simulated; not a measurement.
{"property": "migration barrier of a dopant or an impurity", "host": "GaP", "host_structure": "zinc-blende", "guest": "Pd", "defect": "interstitial Pd", "charge": 0, "unpaired_electrons": 0, "choice_of_charge": "A rough first look in r²SCAN tried the charges +2, +1 and 0, and set aside +2, for which it had no lowest form that held its carriers. This one was taken as the lowest of the rest over part of the gap. It needn't be the stable one at a given Fermi level.", "definition": "The highest point of the lowest path that was found on which the guest can travel without end in at least one direction, counted from the defect's lowest form (a form is a relaxed local minimum), at a fixed charge and spin. As for diffusion in equilibrium, the path needn't pass through that form, though a guest that starts there has to get out of it first. The guest may take a host atom's site while that atom stays beside it (within 3.3 Å for the lowest form, unless the path has a lower one, and about 4.7 Å on the way, or 0.3 Å more in the larger cell). It leaves out the energy to form the defect, and any trapping at others.", "method": "Plane-wave PAW DFT in our DFT code, on the host's r²SCAN lattice, with the supercell fixed and all atoms free. Forms were relaxed from many starts and joined by climbing-image elastic bands, in r²SCAN at 420 eV, in 64 sites with 2×2×2 k-points. The search then went on from its low forms and hops in 216 sites with one mean-value k-point. In all it took 37 relaxations and 8 bands in r²SCAN. r²SCAN's barrier is from single points on the deciding structures, at 520 eV with 2×2×2 k-points. HSE06's adds to each of those the change from r²SCAN to HSE06 in the 64-site cell, where both relaxed the forms and the bands. HSE06 had no search of its own. The barrier has no spin polarisation. Single points at 420 eV, with the searches' k-points, then tested the lowest form and the highest saddle against r²SCAN's triplet and, if that lay under 2.5 eV above, against a start with opposite spins. Warnings about magnetism can come from those. There is no zero-point, thermal, spin–orbit or added dispersion term.", "known_errors": "Against measured barriers of interstitials, r²SCAN missed 13 in covalent semiconductors, mostly silicon, by 0.11 eV on average (at worst 0.75 too low); 5 of H, Li and He in TiO₂, SnO₂ and In₂O₃ by 0.42 eV on average (at worst 1.15 too low); and 10 loosely measured ones, most in nitrides, by 0.43 eV on average (at worst 1.15 too low). HSE06 did about as well. None was of a halogen or in HfO₂, ZrO₂ or Al₂O₃, and a measured barrier can include trapping or be along a harder direction. The search can miss a lower form or path. A second one, with other random starts and twice the effort, moved 3 of 97 barriers by over 0.1 eV. VASP, on the same structures, came within 0.02 eV of 18 r²SCAN barriers of closed-shell defects in hosts with a gap, on average, and 0.11 at worst.", "migration_barrier_eV": {"r2SCAN": 0.4, "HSE06": 0.41}, "r2SCAN_barrier_is_for_travel": "in all three dimensions", "directions": {"about": "These are r²SCAN's as relaxed, and those by extent count from form A. Directions and planes are in the conventional cell, and stand for their equivalents, which together may span more dimensions than one path does. All but the lowest had a lighter search, and so are upper bounds.", "r2SCAN_barriers_by_extent_of_travel_eV": {"in all three dimensions": 0.4}}, "path": {"about": "Structures and energies here are r²SCAN's as relaxed, before the final single points, and energies count from form A. A letter stands for all of a form's copies by symmetry, and a hop may be taken either way. Up to five of the lowest forms are listed, with those on the path. Other atoms than those named may lie well off their sites.", "forms": {"A": {"r2SCAN_energy_eV": 0.0, "is": "Pd between the sites. Nearest to the guest are 4 P at 2.45 to 2.48 Å and 6 Ga at 2.73 to 2.78 Å."}}, "hops": [{"hop": 1, "between": ["A", "A"], "largest_moves": "Pd by 3.9 Å", "r2SCAN_energies_along_it_eV": [0.0, 0.05, 0.19, 0.4, 0.22, 0.14, 0.03, 0.0], "is_the_highest": true}], "a_sequence_of_hops_that_repeats": [1], "at_the_highest_saddle": "Nearest to the guest are 4 Ga at 2.42 to 2.56 Å, 1 P at 2.53 Å, 4 P at 2.77 to 2.79 Å and 1 P at 3.02 Å."}, "r2SCAN_as_relaxed_by_sites_in_the_supercell_eV": {"64": 0.39, "216": 0.4, "64, for the larger cell's form and saddle": 0.39}, "structures": {"about": "The cells are the host's r²SCAN ones. The atoms are those within 4.5 Å of the guest, in Å from it, as r²SCAN relaxed them. The saddle needn't lie beside the lowest form.", "space_group": "F-43m (216)", "conventional_cell_ang": [[5.451, 0.0, 0.0], [0.0, 5.451, 0.0], [0.0, 0.0, 5.451]], "supercell_ang": [[0.0, -16.353, 0.0], [-16.353, 0.0, 0.0], [0.0, 0.0, -16.353]], "lowest_form": ["Pd 0.00 0.00 0.00", "P -1.41 1.41 -1.42", "P 1.45 1.40 1.45", "P -1.40 -1.45 1.44", "P 1.45 -1.45 -1.40", "Ga 0.02 2.73 0.02", "Ga -2.73 -0.02 0.02", "Ga 0.02 -0.02 -2.74", "Ga 0.02 -0.03 2.77", "Ga 2.78 -0.02 0.02", "Ga 0.02 -2.78 0.02"], "highest_saddle": ["Pd 0.00 0.00 0.00", "Ga 1.22 1.48 -1.48", "Ga 1.21 -1.49 1.49", "P 2.53 -0.01 0.01", "Ga -1.65 1.38 1.40", "Ga -1.65 -1.40 -1.38", "P -0.24 2.76 -0.02", "P -0.24 0.01 -2.76", "P -0.24 -2.77 0.03", "P -0.24 -0.03 2.77", "P -3.02 -0.01 0.01", "Ga 3.85 1.36 1.37", "Ga 3.85 -1.37 -1.36", "Ga 1.12 4.08 1.37", "Ga 1.12 -1.37 -4.08", "Ga 1.12 1.35 4.10", "Ga 1.12 -4.10 -1.35"]}, "warnings_in_any_run_including_those_set_aside": {"cutoff_below_recommended": "The cutoff of 420 eV is below the recommended 500 eV.", "lost_moment": "An atom or the cell lost its initial magnetic moment.", "no_starting_moments": "The calculation may have missed a lower-energy magnetic state."}, "run_times": ["a first look at one charge, with several r²SCAN relaxations side by side, in our DFT code (65 atoms): 702 s on 16 vCPUs (AMD EPYC).", "a stretch of the search, which is many r²SCAN relaxations and elastic bands, in our DFT code, 2 runs (65 to 217 atoms): 2,300 to 4,007 s each on 16 vCPUs (AMD EPYC, Intel Xeon).", "r²SCAN single point, in our DFT code, 2 runs (65 atoms): 72 to 113 s each on 16 vCPUs (AMD EPYC).", "r²SCAN single point, at the higher cutoff and on the finer mesh, in our DFT code, 2 runs (217 atoms): 345 to 379 s each on 16 vCPUs (AMD EPYC).", "relaxations in r²SCAN and then in HSE06, in our DFT code (65 atoms): 197 s on 16 vCPUs (AMD EPYC).", "elastic bands in r²SCAN and then in HSE06, with their ends' relaxations, in our DFT code (65 atoms): 871 s on 16 vCPUs (AMD EPYC).", "HSE06 single point, in our DFT code (65 atoms): 170 s on 16 vCPUs (AMD EPYC).", "r²SCAN single points that test a closed shell against spin-polarised states, in our DFT code (217 atoms): 902 s on 16 vCPUs (AMD EPYC).", "r²SCAN and HSE06 single points that test a closed shell against spin-polarised states, in our DFT code, 2 runs (65 atoms): 936 to 1,182 s each on 16 vCPUs (AMD EPYC)."]}